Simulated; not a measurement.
{"subject": "Diffusion of one F adatom on V(110)", "series": ["Adatoms on V(110), in which the adatom changes", "F adatoms on metals' bcc (110) faces, in which the substrate's metal changes"], "substrate": "The cell has V₆₄ and one adatom, in 10.25 × 10.25 Å at 109°, and is 21.7 Å high. It was cut from the bcc crystal (a = 2.959 Å in PBEsol), with close-packed rows along x, and its lowest 32 atoms are held. The clean slab was relaxed in each semilocal method, also from one random shake, which found nothing lower by over 0.02 eV. No other reconstruction was tried, whatever the real face does.", "method": {"PBEsol": "Plane-wave PAW in the DFT code, with a cutoff of 510 eV (the middle of a smooth one), 3 × 3 k-points centred on Γ, Gaussian smearing of 0.15 eV extrapolated to zero, and a dipole correction. Sites and saddles were run without spin, unless a test of each found a lower magnetic state. Each site and saddle is converged to 0.03 eV/Å on DFT's own forces, and each saddle's DFT curvature along its path is negative or nearly zero, unless a doubt says otherwise. Forces had an SCF tolerance of 1e-6 eV an atom, which is looser than the default. Each energy had the default, and the program's search for lower electronic states. In a magnetic slab that search keeps the order of the slab's moments.", "r²SCAN+rVV10": "Converged in the same way at its own lattice constant (+0.6%), with a cutoff of 570 eV. Its points began at PBEsol's, and it had no search of its own for other sites or paths.", "RPBE": "Converged in the same way at its own lattice constant (+2.1%), with a cutoff of 510 eV. Its points began at PBEsol's, and it had no search of its own for other sites or paths.", "search": "The learned potential PET-MAD-S v1.6.0, corrected to this case's 14 PBEsol points, proposed the structures. From 6 unlike places it found 1 site and traced 2 paths between sites. Exchange with the surface's atoms isn't covered. Every energy here is DFT's, but which sites a saddle joins, and the stability of each point in other directions, rest on that corrected potential.", "left_out": "The energies have no zero-point or thermal part, and no spin–orbit coupling. The cell is neutral, and the surface has no defects but those named."}, "known_errors": ["Against 87 measured barriers on flat faces, mostly of metals, r²SCAN+rVV10's median error is 26% (0.08 eV), more often too high than too low, which misses our mark of 20%. Between cases that share an adatom or a substrate and differ by over 0.1 eV, it has the right order in 169 of 186 pairs, with a mean error of 47% of the mean difference. The measurements have errors too, and those of different laboratories sometimes differ severalfold. On the 67 that all three have, the median errors are 25% in r²SCAN+rVV10, 26% in PBEsol and 19% in RPBE.", "Against 26 measured adsorption energies of metal atoms, nearly all on metals, r²SCAN+rVV10's median error is 26% (0.53 eV; always guessing the measured median gives 15%), and it binds too strongly in 21. That misses our mark of 10%.", "A harder search from other starts, begun on another potential, was made for 24 random cases of this sort. It changed none of 31 barriers by over 0.03 eV, and 2 more had a value in only one of the searches. Rearranged structures are only met by chance, and it met one over 0.1 eV below the usual search's lowest in 1 of those cases. In one its lowest site was 1.6 eV (20%) higher.", "In 15 random cases on flat metals, two more layers with a finer k-mesh and more vacuum changed barriers by a mean of 0.01 eV (2% of their mean size) and at most 0.03 eV, and adsorption energies by a mean of 0.04 eV (1% or less of their mean size) and at most 0.14 eV. In 1 case the larger cell gave no barrier. In one more the two cells' lowest sites were unlike structures, 2.8 eV apart.", "In 11 random cases on flat metals, a wider cell changed barriers by a mean of 0.01 eV (3% of their mean size) and at most 0.07 eV, and adsorption energies by a mean of 0.04 eV (1% of their mean size) and at most 0.11 eV. In one more the two cells' lowest sites were unlike structures, 1.1 eV apart."], "meanings": "An adsorption energy is from the clean slab and the free atom, and is negative where the atom binds. A barrier for hopping is the highest saddle on the lowest route that was found from the adatom's lowest site to a copy of it, less that site's energy. A structure counts as rearranged, and not as a site, if an atom of the slab has left its place, or if the adatom lies over 2 Å below where it would touch the slab from above (by covalent radii).", "doubts": ["Some of these results are doubtful; see the notes after them."], "energies_eV": {"barrier for hopping, in the easiest direction": {"PBEsol": 0.218, "r²SCAN+rVV10": 0.274, "RPBE": 0.139}, "adsorption energy": {"PBEsol": -6.252, "r²SCAN+rVV10": -5.986, "RPBE": -5.554}}, "agreement_between_methods": ["The barrier for hopping spans 0.135 eV among these 3 methods, or 64% of their mean size.", "The adsorption energy spans 0.698 eV among these 3 methods, or 12% of their mean size.", "They agree on the sign of each energy that more than one of them gives."], "rates_per_second": {"about": "At 25, 100, 250 and 400 °C, for crossing one copy of that saddle from the site that its barrier counts from, by transition-state theory with no tunnelling or recrossing. Every method takes PBEsol's prefactors, which treat the adatom alone, on a held slab, as a quantum harmonic oscillator. The prefactors haven't been checked against measurements, and an error of 0.1 eV in a barrier changes a rate 49-fold at 25 °C and 5.6-fold at 400 °C.", "hopping, in the easiest direction": {"prefactor": "4.6e12, 4.6e12, 4.6e12, 4.6e12 (from vibrations of 5.8, 7.6 and 11.4 THz at the site, and 9.0 and 12.2 THz across the saddle)", "note": "The barrier is under 3 kT from 400 °C in RPBE. The motion is then no longer by separate hops, and the rate is only a scale.", "PBEsol": "9.5e8, 5.2e9, 3.7e10, 1.1e11", "r²SCAN+rVV10": "1.1e8, 9.2e8, 1.1e10, 4.1e10", "RPBE": "2.1e10, 6.1e10, 2.1e11, 4.2e11", "fastest_over_slowest": "1.9e2, 67, 20, 10"}}, "routes_in_PBEsol": {"barrier for hopping, in the easiest direction": "Routes of this height span the whole plane. On the corrected potential one of them has 2 moves, of 1.2 and 1.7 Å, and advances by (-0.9, 2.4) Å."}, "sites_and_saddles_in_PBEsol": {"lowest site": {"place": "a threefold site", "nearest_neighbours_A": "2 V at 2.04, 1 V at 2.08", "height_over_the_clean_slab's_outermost_atom_A": 1.35, "most_displaced_atom_of_the_slab": "V, by 0.15 Å", "adatom's_Bader_charge_e": -0.76, "adatom's_Hirshfeld_moment_muB": 0.0, "change_in_the_work_function_eV": -0.07, "atoms_around_the_adatom_A": "F 0.00 0.00 0.00; V -1.33 -0.86 -1.28; V 0.36 1.55 -1.28; V 1.33 -0.94 -1.30; V -2.30 1.63 -1.40; V -0.48 0.34 -3.28; V -0.47 -3.31 -1.39; V 2.97 1.55 -1.39; V 2.09 0.33 -3.31; V 0.38 -2.08 -3.31; V 2.12 -3.30 -1.34; V 3.82 -0.90 -1.34"}, "saddle of the hop": {"energy_over_the_lowest_site_eV": 0.218, "place": "a short bridge", "nearest_neighbours_A": "2 V at 1.96", "height_over_the_clean_slab's_outermost_atom_A": 1.44, "most_displaced_atom_of_the_slab": "V, by 0.17 Å", "adatom's_Bader_charge_e": -0.74, "adatom's_Hirshfeld_moment_muB": 0.0, "change_in_the_work_function_eV": -0.04, "adatom's_rough_share_of_the_motion_along_the_path": 0.94, "atoms_around_the_adatom_A": "F 0.00 0.00 0.00; V 1.40 -0.10 -1.37; V -1.40 0.10 -1.37; V 0.35 2.51 -1.45; V -0.36 -2.51 -1.45; V -0.44 1.22 -3.37; V 0.44 -1.22 -3.37; V 2.22 -2.46 -1.45; V -2.22 2.46 -1.45; V 3.05 2.37 -1.46; V -3.05 -2.37 -1.46; V 3.89 -0.03 -1.42; V -3.89 0.02 -1.42; V 2.15 1.19 -3.39; V -2.15 -1.20 -3.39"}}, "clean_surface": {"work_function_eV": {"PBEsol": 4.88, "r²SCAN+rVV10": 4.93, "RPBE": 4.61}, "top_layer's_d_band_centre_from_the_Fermi_level_eV": {"PBEsol": {"V": 0.76}}, "largest_Hirshfeld_moment_of_an_atom_muB": {"PBEsol": 0.0, "r²SCAN+rVV10": 1.69, "RPBE": 0.61}}, "free_atom": {"moment_muB": {"PBEsol": 1.0, "r²SCAN+rVV10": 1.0, "RPBE": 1.0}}, "notes_on_the_results": {"doubts": ["For the lowest site, the program warned in RPBE that it couldn't confirm the electronic state as the lowest.", "The clean slab is magnetic in r²SCAN+rVV10 (up to 1.69 μB on an atom) and RPBE (up to 0.61 μB on an atom), but not in PBEsol. That magnetism may be an error of the functional, which its values then carry."]}, "run_times": ["r²SCAN+rVV10 relaxation of a bulk metal in the DFT code (1 atoms): 10 s on 8 vCPUs (AMD EPYC).", "r²SCAN+rVV10 relaxation of a clean slab (64 atoms): 3,314 s on 16 vCPUs (AMD EPYC).", "PBEsol relaxation of a bulk metal in the DFT code (1 atoms): 11 s on 8 vCPUs (AMD EPYC).", "PBEsol relaxation of a clean slab, 2 runs (64 atoms): 143 to 254 s each on 16 vCPUs (AMD EPYC).", "search for sites and paths on the learned potential PET-MAD-S v1.6.0 (65 atoms): 78 s on 8 vCPUs (AMD EPYC).", "PBEsol single points that steer the search in the DFT code (65 atoms): 15 s on one H100.", "search for sites and paths on the learned potential PET-MAD-S v1.6.0, corrected to the DFT points so far, 3 runs (65 atoms): 74 to 194 s each on 8 vCPUs (AMD EPYC, Intel Xeon).", "PBEsol points that settle a minimum, and its search for lower states, in the DFT code (65 atoms): 48 s on one H100.", "PBEsol points that settle a saddle, and its search for lower states, in the DFT code, 2 runs (65 atoms): 37 to 42 s each on one H100.", "PBEsol single point of a clean slab, with the search for lower states, in the DFT code (64 atoms): 29 s on one H100.", "PBEsol states of a free atom in the DFT code (1 atoms): 11 s on 8 vCPUs (AMD EPYC).", "PBEsol single points for the adatom's vibrations in the DFT code, 2 runs (65 atoms): 24 to 29 s each on one H100.", "r²SCAN+rVV10 single point of a clean slab, with the search for lower states, in the DFT code (64 atoms): 36 s on one H100.", "r²SCAN+rVV10 states of a free atom in the DFT code (1 atoms): 36 s on 8 vCPUs (AMD EPYC).", "r²SCAN+rVV10 points that settle a minimum, and its search for lower states, in the DFT code (65 atoms): 82 s on one H100.", "r²SCAN+rVV10 points that settle a saddle, and its search for lower states, in the DFT code (65 atoms): 75 s on one H100.", "RPBE relaxation of a bulk metal in the DFT code (1 atoms): 10 s on 8 vCPUs (AMD EPYC).", "RPBE relaxation of a clean slab, 2 runs (64 atoms): 353 to 383 s each on 16 vCPUs (AMD EPYC).", "RPBE single point of a clean slab, with the search for lower states, in the DFT code (64 atoms): 26 s on one H100.", "RPBE states of a free atom in the DFT code (1 atoms): 22 s on 8 vCPUs (AMD EPYC 9755).", "RPBE points that settle a minimum, and its search for lower states, in the DFT code (65 atoms): 67 s on one H100.", "RPBE points that settle a saddle, and its search for lower states, in the DFT code (65 atoms): 42 s on one H100."]}